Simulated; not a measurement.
{"step": "Al(CH3)2(Cp)* → Al(CH3)(Cp)* + CH3*", "abbreviations": {"Cp": "cyclopentadienyl, C5H5"}, "face": "IrAl(110)", "about": "Part of a network of reactions for the thermal atomic layer deposition of IrAl on itself. The slab was cut from the crystal at rev-vdW-DF2's lattice (a = 3.006 Å), and is 6.5 Å thick, with its lowest 50% of atoms held and Al and Ir outermost. In rev-vdW-DF2 it had the lowest surface energy, by only 1 to 3%, of 8 endings of 5 low-index faces that aren't polar, each in its smallest cell, at chemical potentials midway between those of the film's equilibria with its two neighbouring solids. In rev-vdW-DF2's tests of this slab with Cl, CO and an adatom, a finer k-mesh than the energies' moved an energy of adsorption by up to 0.04 eV (2.2%), a wider cell (where the site was the same) by 0.02 eV (1.0%), and more held layers by 0.08 eV (4.1%), where the percentages are of those energies' mean size.", "method": "Plane-wave PAW DFT in our DFT code. rev-vdW-DF2 made the structures and vibrations, from starts that learned potentials proposed, and r²SCAN+rVV10, optB88-vdW and RPBE are single points on those structures. optB88-vdW is close kin to rev-vdW-DF2, so their agreement shows little, and RPBE has no dispersion, so it binds large fragments too weakly. A star marks what is adsorbed. Each fragment is alone in its cell on a clean face, where a film that grows is crowded and rough. Energies are electronic, with no zero-point energy unless they say so. The slab is Al32Ir32, with its lowest 32 atoms held, in a cell of 1.02 nm² by 25 Å, with a dipole correction. Its k-mesh is 2×2 shifted for structures and 3×3 for energies, which are extrapolated from a Gaussian smearing of 0.2 eV. Each energy had a search for lower electronic states. rev-vdW-DF2's also tested for a magnet, and the other methods have spin only where it found one. Wavenumbers are with the slab held still, so by the reduced mass the stretch of a bond to one of its atoms is too low, by up to about half where that atom is much the lighter. Reactants and products are each at their lowest found, and apart, from runs that aren't among those timed here. Free molecules and solids were relaxed in rev-vdW-DF2 too, in cells and meshes of their own, and each method has one cutoff for them and the slab. Atoms count as bonded within 1.22 times the sum of their covalent radii plus 0.1 Å, and hollows of different stacking aren't told apart.", "search": "The learned potential PET-MAD began 18 scans and 40 guesses with the bonds half made, and refined the lowest, which it also tried at 24 other places. Another learned potential climbed from 32 copies of the lowest tops. DFT tried 1 of the lowest paths, and a lower one may exist. Moves between sites and conformers are taken to be faster than the step. One calculator jumped between all these structures, which is the likely cause of any warning on its trajectory's energy.", "known_errors": ["Against 15 barriers of small molecules on Ru, Rh, Ir and NiAl, derived from measurements (three are those of functionals that match molecular beams, one of them RPBE), the mean absolute error was 0.41 eV (46% of the mean size) in rev-vdW-DF2, 0.50 (55%) in r²SCAN+rVV10, 0.35 (39%) in optB88-vdW and 0.16 (18%) in RPBE. On average rev-vdW-DF2 put the 7 from the gas 0.56 eV (77%) too low, the 5 splittings on the surface 0.29 eV (31%) too low and the 3 recombinations 0.28 eV (22%) too high. In rev-vdW-DF2, 29 differences between them of over 0.2 eV (0.87 on average) were 58% off, and 86% had the right sign. So rev-vdW-DF2 missed our pass mark (0.2 eV and 25%, with differences under 50% off and 85% right in sign). RPBE met it. Trends between faces are barely tested. No measured case had a halogen, a precursor or a large ligand, or was on Mo or a silicide.", "In all 26 whole reactions that were checked against tabulated enthalpies (of metal halides, carbonyls and RuO₄), all four methods put the way from the gaseous precursor to the film too far uphill, by a mean 1.6 to 1.9 eV a molecule (47% to 57% of the mean size). Their spread doesn't show this error, and how it's shared among the steps is unknown.", "A random 162 steps were searched again on PET-MAD alone, about three times as hard and from another seed. In rev-vdW-DF2 its top was over 0.1 eV lower (about 14% of a typical barrier) in 24, and that much higher in 11. Only 10 of the lower ones were converged saddles that lead to the products, and those were at most 0.5 eV lower.", "As a test of the program alone, VASP made r²SCAN+rVV10 single points on the same structures for 1099 steps of smaller fragments without spin. Its barriers differed from our DFT code's by a mean 0.004 eV (0.6% of their mean size), and by at most 0.03."], "outcome": "The top is a saddle that was converged on DFT's forces, with a negative curvature along its mode. DFT relaxations from its two sides gave the structures before and after it. Those could stop at 0.05 eV/Å, so either may be a shelf and no true minimum.", "top_above_the_reactants_eV": {"rev-vdW-DF2": 0.32, "r²SCAN+rVV10": 0.25, "optB88-vdW": 0.38, "RPBE": 0.38, "range": "0.13 eV, 39% of their mean size (0.13 eV without RPBE)"}, "top_above_the_free_molecule_eV": {"rev-vdW-DF2": -2.75, "r²SCAN+rVV10": -3.37, "optB88-vdW": -2.37, "RPBE": -0.81, "range": "2.56 eV, 110% of their mean size (1.00 eV without RPBE)", "signs": "agree"}, "reaction_energy_eV": {"rev-vdW-DF2": -0.27, "r²SCAN+rVV10": -0.24, "optB88-vdW": -0.27, "RPBE": -0.41, "range": "0.17 eV, 57% of their mean size (0.03 eV without RPBE)", "signs": "agree"}, "rates": {"about": "By transition-state theory, at kT/h over the highest in free energy of the top and the two sides, with no tunnelling, diffusion or count of equivalent paths. Where two fragments meet, a constant is per site, and is to be multiplied by both coverages. The adsorbate's atoms vibrate harmonically on a rigid slab, with imaginary modes and those under 50 cm⁻¹ raised to that, which understates the entropy of what is loosely bound.", "°C": [200, 300, 400], "forward": {"rev-vdW-DF2_zero_point_change_to_the_top_eV": -0.07, "rev-vdW-DF2_prefactor_over_the_top_at_300_°C_per_s": "5.7e+12", "log10_rate_constant_per_s": {"rev-vdW-DF2": [10.0, 10.5, 10.9], "r²SCAN+rVV10": [10.7, 11.1, 11.4], "optB88-vdW": [9.3, 10.0, 10.4], "RPBE": [9.3, 10.0, 10.4], "range": [1.4, 1.1, 1.0], "range_without_RPBE": [1.4, 1.1, 1.0]}}, "backward": {"rev-vdW-DF2_zero_point_change_to_the_top_eV": -0.05, "rev-vdW-DF2_prefactor_over_the_top_at_300_°C_per_s": "3.9e+11", "log10_rate_constant_per_s": {"rev-vdW-DF2": [5.8, 6.8, 7.5], "r²SCAN+rVV10": [6.8, 7.7, 8.3], "optB88-vdW": [5.2, 6.3, 7.1], "RPBE": [3.8, 5.1, 6.1], "range": [3.0, 2.6, 2.2], "range_without_RPBE": [1.6, 1.4, 1.2]}}, "from_the_gas": {"about": "Of an ideal gas that is trapped at every collision, and then either leaves or takes this step, on 15 sites a nm².", "collisions_per_site_and_s_at_10_Pa": [7300.0, 6600.0, 6100.0], "log10_chance_per_collision": {"rev-vdW-DF2": [0.0, 0.0, 0.0], "r²SCAN+rVV10": [0.0, 0.0, 0.0], "optB88-vdW": [0.0, 0.0, 0.0], "RPBE": [-0.1, -1.0, -2.0], "range": [0.1, 1.0, 2.0], "range_without_RPBE": [0.0, 0.0, 0.0]}}}, "in_rev-vdW-DF2": {"apart": {"Al(CH3)2(Cp)*": "Al to 1 Al and 2 Ir; C to 1 Ir (×5); C to 1 Al", "Al(CH3)(Cp)*": "Al to 2 Al and 2 Ir; C to 1 Ir (×4); C to 1 Al", "CH3*": "C to 1 Ir"}, "along_the_path": {"before": {"eV_against_the_top_on_the_structures_mesh": -0.38, "parting_Al1–C6_Å": 2.4, "bonded": "Al to 1 Al and 2 Ir; C to 1 Ir (×5); C to 1 Al"}, "top": {"eV_against_the_top_on_the_structures_mesh": 0.0, "parting_Al1–C6_Å": 3.59, "bonded": "Al to 1 Al and 2 Ir; C to 1 Al and 1 Ir; C to 1 Ir (×4); C to 1 Al"}, "after": {"eV_against_the_top_on_the_structures_mesh": -0.68, "parting_Al1–C6_Å": 4.54, "bonded": "Al to 2 Al and 2 Ir; C to 1 Ir (×5); C to 1 Al"}}, "at_the_top": {"bonds_to_the_slab_Å": {"Al1–Ir(s)": [2.45, 2.7], "Al1–Al(s)": [2.58], "C6–Al(s)": [2.29], "C6–Ir(s)": [2.36], "C10–Ir(s)": [2.2], "C12–Ir(s)": [2.23], "C14–Al(s)": [2.36], "C16–Ir(s)": [2.21], "C18–Ir(s)": [2.23]}, "own_bonds_Å": {"Al1–C2": 1.97, "C10–C12": 1.45, "Al1–C14": 2.17, "C12–C14": 1.52, "C14–C16": 1.52, "C10–C18": 1.5, "C16–C18": 1.45}, "bader_charge_e": -0.14, "bader_charges_e": {"Al1": 2.08, "C2": -0.71, "C6": -0.5, "C10": -0.14, "C12": -0.13, "C14": -0.68, "C16": -0.12, "C18": -0.16}, "work_function_eV": {"clean": 5.22, "with_it": 4.08}, "d_band_centre_of_the_bonded_atoms_when_clean_eV": -1.69, "largest_move_of_a_slab_atom_Å": 0.21, "wavenumbers_cm-1": "97i 81 107 132 147 163 177 187 238 246 274 294 317 331 388 404 454 543 586 611 621 637 667 737 751 853 859 871 916 925 962 965 996 1031 1034 1138 1151 1175 1214 1248 1298 1302 1321 1370 1398 1403 2746 2849 2895 2921 2960 2988 3001 3045 3048 3056 3070", "structure_Å": "Al1 0.00 0.00 1.84; C2 -0.59 0.71 3.58; H3 -1.40 1.45 3.46; H4 0.22 1.20 4.15; H5 -0.98 -0.10 4.20; C6 0.97 3.45 1.63; H7 0.10 4.01 2.04; H8 0.98 2.49 2.17; H9 1.90 3.98 1.97; C10 4.18 -1.70 1.90; H11 5.15 -1.68 2.40; C12 3.26 -0.58 1.95; H13 3.57 0.36 2.42; C14 1.85 -1.07 2.20; H15 1.63 -0.91 3.28; C16 1.96 -2.57 1.96; H17 1.23 -3.23 2.44; C18 3.35 -2.95 1.90; H19 3.74 -3.84 2.40; Al(s) 1.50 -0.77 -0.12; Ir(s) 0.68 1.70 -0.14; Ir(s) -1.13 -0.78 -0.20; Al(s) -0.34 4.13 -0.12; Ir(s) 2.33 4.03 -0.20; Ir(s) 4.09 -0.81 -0.11; Ir(s) 2.42 -3.20 -0.10"}}, "notes": ["No barrier was sought between the gas and its adsorbed state."], "doubts": ["Some of these results are doubtful; see the notes after them."], "notes_on_the_results": {"doubts": ["Al(CH3)2(Cp)* has a ring that lies on the slab, and holds its Al by only one carbon, so it's well on the way to splitting.", "Al(CH3)(Cp)* has a ring that lies on the slab, and holds its Al by only one carbon, so it's well on the way to splitting."]}, "run_times": ["a search for a fragment's poses with the learned potential PET-MAD (83 atoms): 988 s on 16 vCPUs (AMD EPYC).", "a search for a step's saddles with the learned potential PET-MAD (83 atoms): 852 s on 16 vCPUs (AMD EPYC).", "rev-vdW-DF2 search for a saddle and its ends in our DFT code, with the learned potential PET-MAD choosing the steps (83 atoms): 407 s on 16 vCPUs (AMD EPYC).", "rev-vdW-DF2 relaxation of a slab in our DFT code (64 atoms): 18 s on 16 vCPUs (AMD EPYC).", "rev-vdW-DF2 single point on a slab in our DFT code, with a search for lower electronic states, 3 runs (64 to 83 atoms): 13 to 212 s each on 16 vCPUs (AMD EPYC).", "r²SCAN+rVV10 single point on a slab in our DFT code, with a search for lower electronic states, 2 runs (64 to 83 atoms): 79 to 573 s each on 16 vCPUs (AMD EPYC, Intel Xeon).", "optB88-vdW single point on a slab in our DFT code, with a search for lower electronic states, 2 runs (64 to 83 atoms): 30 to 40 s each on 16 vCPUs (AMD EPYC).", "RPBE single point on a slab in our DFT code, with a search for lower electronic states, 2 runs (64 to 83 atoms): 19 to 57 s each on 16 vCPUs (AMD EPYC, Intel Xeon).", "searches for saddles and their ends with a learned potential, and not DFT (83 atoms): 23 s on one shared H100.", "rev-vdW-DF2 force constants of an adsorbate by finite differences in our DFT code, 4 runs (83 atoms): 235 to 1,156 s each on 16 vCPUs (AMD EPYC, Intel Xeon)."]}